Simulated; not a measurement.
{"material": "amorphous SiO₂/largely crystalline HfO₂ with an oxide layer of Nb", "family": "dipole layers between amorphous silica and largely crystalline hafnia", "design": {"dopant": "Nb", "codopant": null, "share": 50}, "added_cations_1e14_per_cm2": {"Nb": 7.26}, "method": "Learned potentials made this structure. NEP89 quenched the two films, and PET-MAD relaxed them, and then, with every mass set to 25 u, melted the middle of the stack at 5000 K, held it at 3200 K for 4.5 ps, cooled it to 1400 K in 9 ps and then to 100 K, and relaxed it. r²SCAN at 500 eV (PAW, Γ point, dipole correction) then relaxed it for up to 12 steps, towards 0.12 eV/Å. Atoms tagged 0 stayed where the potentials put them, and those tagged 2 moved as one body. The undoped stacks' and crystalline oxides' values were calculated beforehand in the DFT code, with the same PAW files. A threshold shift is the vacuum step of a blank, which is the same stack with a layer of HfO₂, less this stack's.", "check_against_measurements": "This method missed its check: for six elements, differences between mean shifts were 0.32 V off, where 0.25 was allowed and predicting no change gives 0.44. That supports a large change's direction, and not its size. The other quantities are unchecked. No measured shift was compared for Nb.", "limits": "There is no silicon channel, gate metal or fixed charge, and the layer was put at the interface by hand. The potentials have no explicit long-range electrostatics. PET-MAD's energies favour large dipoles more than r²SCAN's do, so it probably exaggerates differences between layers. The slab's free faces can set its gap. The melt's height is fixed by an assumed volume for each oxide, which the added thickness mostly repeats.", "note": "This is one small glass. Its step scatters from glass to glass by 0.6 to 1.2 V, depending on the layer, so only the mean of many is a prediction. A state's shares are as the DFT code divides it among the atoms, and another division would give other shares.", "zero_of_the_shifts": "The blank only adds HfO₂ to HfO₂, which should shift nothing, yet its vacuum step lies 0.26 ± 0.05 V from that of the stack with no layer, for an unknown cause. So the zero of these shifts is unsure by about that much, and those from the blank were mostly more negative than the measured ones. This layer's mean shift is negative from the blank and positive from the stack with no layer, so the calculation doesn't show which way it moves a threshold.", "threshold_shift_of_all_cells_V": {"mean": -0.194, "standard_error": 0.054, "cells": 128, "mean_from_the_stack_with_no_layer": 0.071}, "r2SCAN": {"vacuum_step_hafnia_less_silica_eV": -1.131, "slab_gap_eV": 2.864, "highest_filled_state_shares": {"O": 0.94, "Si": 0.0, "Hf": 0.06, "Nb": 0.0}, "lowest_empty_state_shares": {"O": 0.31, "Si": 0.0, "Hf": 0.04, "Nb": 0.65}, "threshold_shift_V": -0.691, "largest_force_left_eV_per_angstrom": 0.119, "dopants": {"Nb": {"effective_coordination_number": 5.03, "oxygen_bond_angstrom": 1.96, "share_of_its_oxygens_on_Si": 0.03, "share_of_its_oxygens_on_Hf": 0.76}}, "Si_O_Si_bridges": 47, "oxygens_on_one_Si": 2, "O_O_bonds": 0}, "structure_from_the_learned_potentials": {"cell_angstrom": [10.5, 10.5, 30.0], "elements": "O O Si O O O O O O Si Si Si Si O O Si O Si O O O Si Si O O Si O O Si O O O O Si O Si Si O O Si O O O O O O O O Si O O O Si O O O O Si Si Si Si O Si Si O O O O O Si O O Hf O O Hf O Hf Hf O O O Hf Hf O O Hf O Hf O Hf O O O Hf O Hf O O O O O Hf O O O O O O O O O O O O O O O O Hf O O Hf Hf O O O Hf O O Hf Hf O O O Hf O O Hf Hf O Hf Hf Hf O Nb O Nb O Nb O O O O O Nb O O Nb O O O Nb Nb O O O O Nb O O O", "tags": "1100100101001000111011101110101010011110011010010110010101100001001110102121212121212111222222121111122122221112111121111112112222112222122121221111111111111111111111111111", "positions_angstrom": [[0.561, 3.188, 12.479], [4.439, 8.659, 9.983], [0.344, 5.976, 6.314], [9.718, 9.804, 5.502], [4.464, 3.067, 10.663], [4.152, 6.838, 8.0], [7.251, 0.693, 5.386], [0.053, 5.072, 10.594], [0.529, 8.757, 7.621], [7.142, 10.373, 11.453], [0.458, 9.596, 8.993], [3.5, 6.407, 6.574], [5.6, 5.8, 12.161], [6.832, 5.11, 6.864], [0.654, 3.058, 8.045], [5.507, 4.121, 6.732], [7.01, 10.341, 9.849], [9.438, 8.421, 11.363], [8.14, 5.524, 9.301], [6.113, 8.684, 8.006], [1.647, 2.2, 10.38], [5.625, 3.776, 9.802], [8.957, 5.416, 10.7], [4.323, 5.068, 6.117], [0.393, 8.526, 12.192], [1.63, 9.522, 11.691], [2.503, 4.687, 11.464], [5.189, 3.599, 8.24], [0.442, 2.085, 9.32], [5.562, 2.706, 5.86], [6.814, 6.188, 13.145], [8.28, 10.356, 7.59], [6.97, 2.887, 9.829], [6.818, 10.139, 8.273], [4.544, 0.043, 5.47], [1.584, 2.013, 12.003], [3.705, 3.694, 11.94], [5.718, 9.79, 12.026], [9.695, 9.023, 9.865], [5.759, 1.071, 6.024], [3.595, 9.379, 7.621], [4.786, 7.208, 12.071], [8.387, 4.119, 11.55], [9.48, 6.137, 7.243], [3.026, 2.398, 12.657], [8.721, 3.647, 7.594], [3.735, 7.748, 5.612], [1.676, 9.392, 10.074], [0.486, 8.895, 5.987], [9.513, 2.185, 10.096], [8.891, 6.903, 11.335], [1.92, 6.02, 6.791], [4.563, 8.34, 8.425], [7.625, 1.402, 11.841], [1.916, 9.595, 5.542], [5.837, 5.226, 10.61], [0.292, 7.362, 5.417], [4.547, 8.722, 11.584], [8.158, 2.629, 10.881], [8.717, 0.44, 6.118], [3.476, 9.358, 5.992], [0.119, 4.393, 5.835], [10.071, 3.192, 6.829], [0.948, 4.692, 11.91], [9.642, 1.796, 6.117], [0.574, 0.648, 8.617], [3.121, 9.202, 12.208], [1.186, 0.478, 12.288], [1.127, 2.826, 18.691], [8.234, 5.179, 7.731], [8.289, 9.358, 12.011], [5.866, 0.78, 7.62], [6.574, 5.886, 23.087], [6.489, 8.256, 20.758], [4.825, 6.999, 22.796], [7.313, 7.11, 14.846], [6.573, 4.513, 24.559], [4.717, 4.027, 20.502], [1.327, 3.222, 24.187], [6.58, 0.196, 20.992], [3.076, 4.513, 24.558], [6.382, 2.984, 20.64], [8.326, 8.472, 24.183], [0.907, 4.336, 17.113], [1.328, 9.728, 22.6], [2.935, 2.976, 20.563], [8.024, 3.982, 20.446], [4.562, 0.102, 18.693], [3.074, 5.886, 23.084], [3.075, 9.763, 24.559], [10.075, 0.639, 23.083], [10.075, 4.516, 24.56], [3.076, 2.072, 24.614], [6.576, 7.322, 24.612], [1.453, 9.431, 20.581], [1.327, 4.477, 22.603], [6.52, 6.825, 19.325], [2.464, 0.778, 17.209], [6.378, 3.616, 16.677], [8.5, 2.836, 18.686], [4.236, 2.852, 18.469], [8.324, 4.477, 22.604], [8.326, 3.222, 24.186], [1.566, 8.154, 18.668], [10.075, 2.074, 24.611], [3.074, 7.322, 24.609], [4.825, 1.751, 22.796], [10.075, 7.325, 24.611], [7.434, 5.061, 18.79], [0.709, 5.973, 15.87], [10.265, 5.724, 20.82], [8.324, 9.727, 22.599], [10.278, 8.389, 20.635], [9.979, 3.07, 20.704], [4.832, 8.043, 18.836], [3.143, 8.305, 20.716], [8.325, 7.002, 22.795], [3.485, 9.001, 16.665], [6.493, 5.571, 20.989], [4.503, 4.478, 16.971], [3.116, 5.579, 20.926], [3.15, 0.419, 20.791], [9.949, 1.524, 19.286], [6.575, 0.636, 23.086], [8.454, 7.365, 19.591], [10.177, 0.339, 16.941], [10.074, 9.765, 24.552], [1.326, 8.472, 24.183], [4.825, 9.724, 22.602], [1.327, 1.754, 22.796], [8.298, 9.339, 20.588], [1.221, 4.153, 20.491], [4.826, 4.475, 22.601], [6.576, 2.072, 24.612], [6.576, 9.763, 24.558], [4.826, 8.47, 24.185], [1.54, 5.485, 18.899], [8.325, 1.753, 22.795], [3.075, 0.637, 23.087], [3.154, 6.82, 19.26], [1.325, 7.002, 22.794], [4.922, 9.589, 20.518], [10.074, 5.888, 23.087], [4.826, 3.221, 24.185], [2.676, 7.252, 14.28], [0.572, 7.06, 14.456], [3.267, 6.374, 17.167], [3.039, 1.49, 18.909], [8.162, 8.988, 15.418], [1.28, 9.668, 17.151], [4.71, 4.594, 12.836], [7.004, 8.388, 17.803], [1.171, 0.232, 19.103], [9.857, 8.411, 17.689], [0.981, 8.837, 15.55], [5.434, 9.419, 17.256], [8.51, 10.49, 18.962], [5.595, 8.36, 15.504], [8.1, 4.192, 17.143], [9.271, 7.213, 14.206], [4.797, 5.396, 18.897], [2.717, 3.868, 16.425], [10.252, 6.93, 19.134], [8.549, 9.71, 17.03], [6.684, 0.184, 16.833], [5.128, 5.848, 15.54], [9.986, 0.403, 21.009], [9.759, 5.474, 18.063], [3.865, 7.312, 15.638], [9.722, 3.504, 16.384], [0.729, 5.762, 13.07], [7.875, 5.82, 16.162]]}, "structure_after_r2SCAN": {"cell_angstrom": [10.5, 10.5, 30.0], "elements": "O O Si O O O O O O Si Si Si Si O O Si O Si O O O Si Si O O Si O O Si O O O O Si O Si Si O O Si O O O O O O O O Si O O O Si O O O O Si Si Si Si O Si Si O O O O O Si O O Hf O O Hf O Hf Hf O O O Hf Hf O O Hf O Hf O Hf O O O Hf O Hf O O O O O Hf O O O O O O O O O O O O O O O O Hf O O Hf Hf O O O Hf O O Hf Hf O O O Hf O O Hf Hf O Hf Hf Hf O Nb O Nb O Nb O O O O O Nb O O Nb O O O Nb Nb O O O O Nb O O O", "tags": "1100100101001000111011101110101010011110011010010110010101100001001110102121212121212111222222121111122122221112111121111112112222112222122121221111111111111111111111111111", "positions_angstrom": [[0.499, 3.097, 12.496], [4.43, 8.635, 9.984], [0.344, 5.976, 6.314], [9.718, 9.804, 5.502], [4.404, 3.009, 10.629], [4.152, 6.838, 8.0], [7.251, 0.693, 5.386], [0.013, 4.98, 10.57], [0.529, 8.757, 7.621], [7.125, 10.332, 11.454], [0.458, 9.596, 8.993], [3.5, 6.407, 6.574], [5.513, 5.741, 12.115], [6.832, 5.11, 6.864], [0.654, 3.058, 8.045], [5.507, 4.121, 6.732], [6.998, 10.324, 9.851], [9.424, 8.386, 11.337], [8.114, 5.504, 9.298], [6.113, 8.684, 8.006], [1.606, 2.166, 10.395], [5.584, 3.727, 9.801], [8.928, 5.372, 10.695], [4.323, 5.068, 6.117], [0.37, 8.459, 12.168], [1.606, 9.463, 11.689], [2.426, 4.616, 11.492], [5.189, 3.599, 8.24], [0.419, 2.08, 9.316], [5.562, 2.706, 5.86], [6.726, 6.1, 13.1], [8.28, 10.356, 7.59], [6.928, 2.842, 9.84], [6.818, 10.139, 8.273], [4.544, 0.043, 5.47], [1.535, 1.94, 12.011], [3.641, 3.617, 11.914], [5.709, 9.727, 12.032], [9.687, 9.016, 9.851], [5.759, 1.071, 6.024], [3.595, 9.379, 7.621], [4.704, 7.157, 12.068], [8.344, 4.084, 11.545], [9.48, 6.137, 7.243], [2.983, 2.323, 12.649], [8.721, 3.647, 7.594], [3.735, 7.748, 5.612], [1.668, 9.367, 10.071], [0.486, 8.895, 5.987], [9.477, 2.159, 10.074], [8.885, 6.867, 11.312], [1.92, 6.02, 6.791], [4.563, 8.34, 8.425], [7.608, 1.359, 11.845], [1.916, 9.595, 5.542], [5.773, 5.192, 10.57], [0.292, 7.362, 5.417], [4.518, 8.682, 11.583], [8.127, 2.589, 10.88], [8.717, 0.44, 6.118], [3.476, 9.358, 5.992], [0.119, 4.393, 5.835], [10.071, 3.192, 6.829], [0.866, 4.599, 11.914], [9.642, 1.796, 6.117], [0.574, 0.648, 8.617], [3.1, 9.175, 12.207], [1.133, 0.408, 12.28], [0.616, 2.711, 18.742], [8.234, 5.179, 7.731], [8.277, 9.318, 11.994], [5.866, 0.78, 7.62], [6.104, 5.682, 23.145], [6.067, 8.065, 20.847], [4.355, 6.796, 22.854], [7.222, 7.035, 14.777], [6.102, 4.309, 24.617], [4.264, 3.825, 20.575], [0.856, 3.019, 24.245], [6.12, 0.015, 21.045], [2.606, 4.31, 24.616], [5.951, 2.829, 20.668], [7.855, 8.269, 24.241], [0.442, 4.164, 17.152], [0.857, 9.524, 22.659], [2.465, 2.752, 20.61], [7.597, 3.836, 20.488], [4.155, -0.083, 18.774], [2.603, 5.682, 23.143], [2.604, 9.559, 24.617], [9.605, 0.436, 23.141], [9.604, 4.312, 24.618], [2.605, 1.869, 24.672], [6.105, 7.119, 24.67], [1.017, 9.237, 20.64], [0.856, 4.273, 22.662], [6.096, 6.652, 19.401], [2.022, 0.511, 17.306], [5.94, 3.452, 16.774], [8.096, 2.728, 18.735], [3.78, 2.637, 18.539], [7.853, 4.274, 22.662], [7.855, 3.018, 24.245], [1.142, 8.003, 18.71], [9.605, 1.87, 24.669], [2.604, 7.118, 24.668], [4.355, 1.547, 22.855], [9.605, 7.122, 24.669], [7.026, 4.934, 18.822], [0.476, 5.822, 15.888], [9.764, 5.509, 20.811], [7.853, 9.523, 22.657], [9.859, 8.189, 20.685], [9.532, 2.876, 20.811], [4.421, 7.871, 18.911], [2.696, 8.098, 20.763], [7.854, 6.798, 22.854], [3.313, 8.793, 16.571], [6.059, 5.392, 21.043], [4.01, 4.266, 17.042], [2.638, 5.367, 20.971], [2.726, 0.215, 20.86], [9.488, 1.38, 19.372], [6.104, 0.433, 23.145], [8.02, 7.223, 19.629], [9.693, 0.248, 17.027], [9.604, 9.562, 24.611], [0.856, 8.269, 24.241], [4.354, 9.52, 22.66], [0.856, 1.55, 22.854], [7.869, 9.18, 20.642], [0.763, 3.981, 20.53], [4.356, 4.271, 22.66], [6.105, 1.869, 24.671], [6.105, 9.56, 24.616], [4.355, 8.266, 24.244], [1.096, 5.341, 18.925], [7.854, 1.55, 22.854], [2.604, 0.433, 23.146], [2.725, 6.629, 19.294], [0.854, 6.799, 22.853], [4.502, 9.377, 20.593], [9.604, 5.684, 23.146], [4.356, 3.018, 24.243], [2.412, 7.235, 14.238], [0.42, 6.922, 14.476], [3.017, 6.23, 17.213], [2.63, 1.259, 19.022], [7.854, 8.921, 15.438], [0.714, 9.558, 17.227], [4.656, 4.52, 12.778], [6.613, 8.25, 17.857], [0.727, 0.128, 19.238], [9.427, 8.328, 17.759], [0.66, 8.712, 15.635], [4.99, 9.216, 17.329], [8.041, 10.362, 19.024], [5.399, 7.91, 15.544], [7.647, 4.067, 17.162], [9.134, 7.2, 14.17], [4.366, 5.184, 18.989], [2.236, 3.64, 16.509], [9.811, 6.788, 19.14], [8.035, 9.604, 17.093], [6.213, 0.001, 16.805], [4.476, 5.36, 15.392], [9.487, 0.195, 21.075], [9.316, 5.4, 18.0], [3.654, 7.027, 15.57], [9.257, 3.37, 16.381], [0.553, 5.651, 13.067], [7.429, 5.668, 16.109]]}, "run_times": ["melt and quench of 2 cells with the learned potential PET-MAD, 64 runs (172 atoms): 2,460 to 5,323 s each on 4 vCPUs (AMD EPYC, Intel Xeon).", "r²SCAN relaxation, 128 runs (172 atoms): 103 to 619 s each on 16 vCPUs (AMD EPYC, Intel Xeon).", "HSE06 single point, 4 runs (172 atoms): 422 to 573 s each on 16 vCPUs (AMD EPYC)."]}